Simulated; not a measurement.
{"formula": "C10H10FeN12O2", "space_group": "P2_1/c", "property": "spin–orbit splittings at the band edges", "method": {"name": "r²SCAN with spin–orbit coupling", "program": "dft", "known_error": "In our tests on 11 semiconductors with no atom heavier than tellurium, r²SCAN's split-off energies were typically 5% under the measured ones (in Carrier and Wei, arXiv:cond-mat/0403409), while its gaps are usually too narrow, and its spin splittings have had only one test against measurement (Sakano et al., arXiv:1205.3005)."}, "notes": ["The bands, and so the gap, were made self-consistent with spin–orbit coupling, with no atom moved.", "The crystal has an inversion, which with time reversal keeps every level twofold, so no band's spins are split."], "caution": "The crystal's structure or ground state is in some doubt; see the notes after the results.", "values": {"r²SCAN_gap_without_the_coupling_eV": 1.21, "r²SCAN_gap_with_the_coupling_eV": 1.2, "valence_top_at": "Γ", "conduction_bottom_at": "Γ", "valence_spin_splitting_meV": 0, "valence_spin_splitting_coefficient_α_eV_Å": 0, "conduction_spin_splitting_meV": 0, "conduction_spin_splitting_coefficient_α_eV_Å": 0}, "structure": {"cell": {"a": 6.119, "b": 10.773, "c": 10.415, "beta": 108.8}, "sites": [["Fe", "2a", 0, 0, 0], ["C", "4e", 0.0491, 0.2474, 0.57], ["C", "4e", 0.1162, 0.7027, 0.3729], ["C", "4e", 0.1251, 0.1254, 0.5828], ["C", "4e", 0.2742, 0.2101, 0.9382], ["C", "4e", 0.3486, 0.1671, 0.4523], ["O", "4e", 0.2401, 0.5254, 0.6782], ["N", "4e", 0.1243, 0.1678, -0.0025], ["N", "4e", 0.1813, 0.5846, 0.4012], ["N", "4e", 0.2228, 0.7466, 0.7928], ["N", "4e", 0.2758, 0.0841, 0.525], ["N", "4e", 0.334, 0.5629, 0.3362], ["N", "4e", 0.3574, 0.664, 0.2714], ["H", "4e", 0.0591, 0.0601, 0.6406], ["H", "4e", 0.2366, 0.6078, 0.7222], ["H", "4e", 0.3358, 0.1442, 0.8794], ["H", "4e", 0.396, 0.5121, 0.6744], ["H", "4e", 0.4697, 0.1354, 0.403]], "relaxed_in": "r²SCAN+rVV10", "starting_structure": "a measured one from the Crystallography Open Database"}, "ground_state": {"method": "r²SCAN+rVV10", "program": "dft", "energy_above_hull_meV_per_atom": 255, "magnetic_order": "none"}, "notes_on_the_results": {"notes": ["Without the coupling, neither edge is a threefold level that lies clear of the other bands, so no split-off energy is given.", "The remaining notes are on the crystal's structure and ground state.", "Its volume ends 10% smaller and its cell's b ends 6% shorter than in the measured structure from which it began. The calculation leaves out thermal and zero-point expansion.", "In our tests on crystals of molecules, so narrow a gap in r²SCAN+rVV10 was typically 40 to 50% narrower than HSE06's."]}, "run_times": {"this_property": ["r²SCAN single point, 2 runs (70 atoms): 22 s (20 k-points) and 53 s (60 k-points) on 16 vCPUs (Intel Xeon).", "r²SCAN single point with band energies, 2 runs (70 atoms, 20 k-points): 20 s (bands at 11 k-points) and 41 s (bands at 57 k-points) on 16 vCPUs (Intel Xeon).", "r²SCAN+SOC single point with band energies (70 atoms, 20 k-points, with a search for the band edges over many further k-points): 71 s on 16 vCPUs (Intel Xeon).", "Together these used 55 vCPU-minutes."]}}